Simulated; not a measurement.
{"material": "amorphous Be₀.₆Sr₀.₄O₁ on monolayer MoTe₂", "family": "amorphous insulators on monolayer channels", "design": {"channel": "MoTe2", "host": "Be", "guest": "Sr", "share": 0.4, "nitrogen": 0}, "what": "one periodic stack of amorphous Be₀.₆Sr₀.₄O₁ and monolayer MoTe₂, with two interfaces", "formula": "Be51Mo12Sr34H8O89Te24", "method": "A stack is periodic, with one perfect trigonal prismatic sheet of 12 formula units between the two faces of a film of the insulator. The film was melted and quenched alone by the learned potential PET-MAD, with every mass set to 25 u, and four hydrogens on each face, which extra anions balance (two H₂O in an oxide). Restraints kept it within 21 Å, the anions apart, and each hydrogen on an anion near its face. That potential, with D3's dispersion, laid the sheet on the film and set the stack's height. Then r²SCAN+rVV10 relaxed its atoms for up to about eight steps at Γ, and r²SCAN at one other k-point lined up the sheet and the film's middle by the potentials at their atoms. The insulator's edges are medians over 6 cells of the glass alone, which PET-MAD quenched and r²SCAN relaxed. They are from PBE0 with 1/ε∞ of exact exchange, in one snapshot of PET-MAD's zero-point and 300 K vibrations. The sheet is cut from the 2H crystal, as r²SCAN+rVV10 relaxes that. Its edges are the free sheet's in HSE06, each moved as spin–orbit coupling moves r²SCAN's. The code is our DFT code, but for the crystal, the spin–orbit shifts and the glass's ε∞, which are VASP's.", "check_against_measurements": {"summary": "This method failed its check, against 20 barriers for holes by photoemission on MoS₂ and WS₂ of one or more layers. A change of insulator was 1.31 eV off (root mean square), where 0.5 was allowed and predicting no change gives 1.28. The values were 1.0 eV off, and the worst, one each of TiO₂ and ZnO, 2.5 eV. Three changes of channel on silica were 0.95 eV off, against 0.57. Six conduction edges by internal photoemission were from 0.4 eV too low to 1.4 eV too high. These figures are from before hydrogen was tethered to the anions in the melt. The channel's gap, which the barrier for electrons subtracts, is unchecked, as are the density, the permittivity and the bonds.", "properties": {}}, "caveats": ["The barriers rest on the dipoles of the film's faces, which the potential and the assumed amount of hydrogen set, and the standard errors leave that out. The potential feels no long-range field, and nothing keeps a film unpolarised. So a stack's barriers are for the film's middle, between faces whose own can differ by 2 eV. An insulator that is grown on a sheet may meet it quite differently, and its screening of the sheet's gap isn't included.", "A stack has a gap if r²SCAN gives it over 0.3 eV at its one k-point. The others are averaged in, and the mean is unsound if they are the majority.", "By our own rule, a cell is partly crystallised if its cations' strongest Bragg peak is over half a perfect crystal's. Glassy ones have 0.15 to 0.4 of it, and some lie between.", "The hybrid's gaps of these glasses can miss those of real films by about 2 eV either way. Silica's is 9.9 eV against a measured 8.9 (Afanas'ev and Stesmans, 2000).", "The quick quench leaves defects in some films, such as molecules of water, or silicon with under four anions."], "this_stack": {"electron_barrier_ev": 2.782, "hole_barrier_ev": 2.048, "r2scan_gap_at_one_k_point_ev": 1.318}, "mean_of_all_stacks": {"electron_barrier_ev": 3.3, "hole_barrier_ev": 1.53, "percent_with_a_gap": 100.0}, "partly_crystallised": false, "strongest_bragg_peak_of_the_cations": 0.107, "closest_pair_across_without_hydrogen": {"atoms": "Te–O", "angstrom": 3.09}, "hydrogens_on_no_anion": 0, "oxygens_with_two_or_more_hydrogens": 0, "quench_ps": 15.3, "structure_from_learned_potential": {"lattice_angstrom": [[12.271, 0.0, 0.0], [-6.135, 10.627, 0.0], [0.0, 0.0, 27.014]], "sites_fractional": [["Mo", 0.1754, 0.6411, 0.0637], ["Te", 0.8407, 0.307, 0.997], ["Te", 0.8427, 0.3076, 0.1299], ["Mo", 0.344, 0.974, 0.0644], ["Te", 0.0081, 0.6408, 0.9975], ["Te", 0.0087, 0.64, 0.1306], ["Mo", 0.1748, 0.1408, 0.0639], ["Te", 0.8432, 0.8091, 0.9974], ["Te", 0.8415, 0.8097, 0.1306], ["Mo", 0.342, 0.4749, 0.0632], ["Te", 0.009, 0.14, 0.997], ["Te", 0.0084, 0.1431, 0.1296], ["Mo", 0.5096, 0.8086, 0.0635], ["Te", 0.1752, 0.4746, 0.9962], ["Te", 0.1755, 0.4741, 0.1296], ["Mo", 0.5081, 0.3074, 0.0644], ["Te", 0.175, 0.9706, 0.9996], ["Te", 0.1769, 0.9739, 0.1295], ["Mo", 0.676, 0.6429, 0.0637], ["Te", 0.3415, 0.3069, 0.9976], ["Te", 0.341, 0.3083, 0.1301], ["Mo", 0.842, 0.9758, 0.0637], ["Te", 0.5096, 0.6419, 0.9966], ["Te", 0.5084, 0.6413, 0.1299], ["Mo", 0.6756, 0.1408, 0.0639], ["Te", 0.3422, 0.8078, 0.9975], ["Te", 0.3426, 0.8071, 0.1302], ["Mo", 0.8423, 0.4741, 0.0639], ["Te", 0.5085, 0.1404, 0.9977], ["Te", 0.5096, 0.1415, 0.1307], ["Mo", 0.0072, 0.8063, 0.0647], ["Te", 0.6755, 0.475, 0.9981], ["Te", 0.6755, 0.4757, 0.1301], ["Mo", 0.0086, 0.3079, 0.0627], ["Te", 0.6761, 0.9755, 0.9967], ["Te", 0.6756, 0.9749, 0.1304], ["Be", 0.7514, 0.8017, 0.2614], ["Be", 0.3053, 0.2234, 0.7175], ["Sr", 0.2782, 0.5381, 0.6035], ["O", 0.7152, 0.9035, 0.2608], ["Be", 0.4308, 0.3443, 0.8609], ["Be", 0.8772, 0.1606, 0.3478], ["Sr", 0.4063, 0.8782, 0.6316], ["Be", 0.3123, 0.3632, 0.3834], ["O", 0.7329, 0.0971, 0.312], ["Be", 0.3119, 0.3546, 0.6696], ["O", 0.055, 0.214, 0.5762], ["O", 0.5582, 0.9475, 0.8327], ["Be", 0.647, 0.7289, 0.7363], ["O", 0.2958, 0.0183, 0.8283], ["Be", 0.959, 0.3568, 0.285], ["O", 0.4716, 0.7975, 0.3345], ["O", 0.0377, 0.3952, 0.6244], ["Be", 0.2864, 0.8428, 0.3519], ["O", 0.4728, 0.6218, 0.5443], ["O", 0.9975, 0.838, 0.7359], ["Be", 0.6331, 0.3924, 0.4497], ["Sr", 0.5416, 0.9388, 0.2635], ["Be", 0.2027, 0.9387, 0.2837], ["O", 0.397, 0.2656, 0.8054], ["Be", 0.9667, 0.0572, 0.5952], ["O", 0.2979, 0.8956, 0.4047], ["Be", 0.7117, 0.6765, 0.4597], ["O", 0.3313, 0.4873, 0.6912], ["O", 0.3543, 0.7282, 0.2493], ["O", 0.7044, 0.5325, 0.4693], ["Be", 0.1738, 0.0026, 0.8532], ["Be", 0.1733, 0.7021, 0.5681], ["O", 0.288, 0.2948, 0.6131], ["O", 0.3808, 0.3222, 0.4229], ["O", 0.5939, 0.6198, 0.6898], ["O", 0.9182, 0.3916, 0.8002], ["O", 0.8864, 0.4988, 0.5141], ["Be", 0.4531, 0.2145, 0.5232], ["O", 0.3074, 0.5607, 0.8625], ["O", 0.0507, 0.8617, 0.8478], ["O", 0.8693, 0.2262, 0.5539], ["O", 0.1865, 0.5953, 0.5325], ["O", 0.8304, 0.1507, 0.4032], ["Be", 0.2898, 0.1211, 0.7949], ["O", 0.8385, 0.5656, 0.6012], ["O", 0.0904, 0.0426, 0.6011], ["Sr", 0.9099, 0.9317, 0.8046], ["Sr", 0.7226, 0.3168, 0.5561], ["Be", 0.0229, 0.479, 0.763], ["Be", 0.0892, 0.3471, 0.379], ["O", 0.3833, 0.899, 0.7192], ["Sr", 0.1895, 0.8594, 0.7633], ["O", 0.0711, 0.0504, 0.2244], ["O", 0.0626, 0.6155, 0.7488], ["O", 0.1733, 0.076, 0.9028], ["O", 0.5438, 0.0802, 0.5724], ["O", 0.1197, 0.4621, 0.4103], ["O", 0.7015, 0.8493, 0.6984], ["Sr", 0.9734, 0.9058, 0.346], ["O", 0.4113, 0.1373, 0.3772], ["Sr", 0.3404, 0.6245, 0.3972], ["O", 0.0131, 0.1687, 0.8717], ["Be", 0.7508, 0.3567, 0.7436], ["O", 0.7146, 0.7182, 0.7841], ["O", 0.3862, 0.4818, 0.3542], ["Sr", 0.5003, 0.9642, 0.4963], ["O", 0.1157, 0.4311, 0.7462], ["O", 0.7749, 0.9621, 0.8643], ["Be", 0.8856, 0.1039, 0.4428], ["Sr", 0.9061, 0.6372, 0.258], ["Be", 0.943, 0.1508, 0.5304], ["Be", 0.3472, 0.7294, 0.3061], ["Sr", 0.5908, 0.9384, 0.7438], ["Sr", 0.8786, 0.7945, 0.5834], ["O", 0.7984, 0.7382, 0.4091], ["O", 0.4866, 0.4921, 0.8522], ["Be", 0.0177, 0.9096, 0.2387], ["O", 0.421, 0.3139, 0.6841], ["Sr", 0.0262, 0.4116, 0.4885], ["Sr", 0.2308, 0.9725, 0.5712], ["O", 0.231, 0.7031, 0.3375], ["Be", 0.389, 0.2433, 0.6229], ["O", 0.1941, 0.0455, 0.316], ["Be", 0.6178, 0.7467, 0.656], ["O", 0.9205, 0.6834, 0.3421], ["Be", 0.4219, 0.0232, 0.4011], ["O", 0.6756, 0.2375, 0.7803], ["Sr", 0.6008, 0.5608, 0.3642], ["Be", 0.5119, 0.1643, 0.6072], ["O", 0.6916, 0.0936, 0.6772], ["Sr", 0.0891, 0.3761, 0.8418], ["O", 0.828, 0.3425, 0.6993], ["O", 0.284, 0.4, 0.7905], ["O", 0.9116, 0.4486, 0.2853], ["O", 0.3239, 0.9478, 0.3096], ["O", 0.6563, 0.66, 0.277], ["Be", 0.8823, 0.6792, 0.3949], ["Sr", 0.5161, 0.124, 0.8489], ["O", 0.6084, 0.3658, 0.3942], ["O", 0.4686, 0.7211, 0.6552], ["O", 0.3191, 0.1187, 0.5084], ["Be", 0.8821, 0.8625, 0.4492], ["Be", 0.4641, 0.6198, 0.6968], ["Sr", 0.5621, 0.7277, 0.8423], ["Sr", 0.127, 0.8094, 0.4641], ["Be", 0.2285, 0.398, 0.7376], ["O", 0.5495, 0.0418, 0.4139], ["Be", 0.796, 0.2645, 0.8104], ["Be", 0.7779, 0.9004, 0.5061], ["O", 0.1597, 0.121, 0.814], ["Sr", 0.6478, 0.469, 0.6521], ["Sr", 0.4829, 0.1373, 0.7143], ["Be", 0.9853, 0.2901, 0.5892], ["Be", 0.7214, 0.2287, 0.6711], ["Be", 0.6902, 0.0161, 0.8499], ["O", 0.0132, 0.3085, 0.2437], ["Sr", 0.9887, 0.5471, 0.6589], ["Sr", 0.0193, 0.5519, 0.3592], ["Sr", 0.4814, 0.4537, 0.504], ["Sr", 0.1682, 0.145, 0.452], ["Be", 0.3458, 0.4573, 0.8466], ["Be", 0.7946, 0.021, 0.291], ["O", 0.0271, 0.9228, 0.4382], ["Sr", 0.5317, 0.4768, 0.7659], ["O", 0.569, 0.651, 0.4519], ["O", 0.8855, 0.8288, 0.2576], ["Be", 0.1411, 0.1702, 0.8708], ["O", 0.9951, 0.191, 0.4775], ["Be", 0.9287, 0.5966, 0.5571], ["Be", 0.313, 0.0572, 0.3385], ["Be", 0.1603, 0.1911, 0.5955], ["O", 0.2019, 0.2628, 0.7091], ["Sr", 0.8751, 0.647, 0.7764], ["O", 0.491, 0.2864, 0.577], ["Be", 0.3031, 0.7114, 0.5125], ["O", 0.8931, 0.0484, 0.74], ["Sr", 0.6526, 0.9233, 0.3877], ["Be", 0.4623, 0.2703, 0.4009], ["Be", 0.5926, 0.7393, 0.5618], ["O", 0.1665, 0.2775, 0.3797], ["O", 0.7886, 0.1663, 0.8501], ["O", 0.6802, 0.7686, 0.6046], ["O", 0.895, 0.0335, 0.6451], ["O", 0.0528, 0.7267, 0.5559], ["O", 0.6278, 0.849, 0.5215], ["O", 0.3748, 0.103, 0.6328], ["Sr", 0.9593, 0.2451, 0.6992], ["O", 0.9095, 0.058, 0.3249], ["Be", 0.8438, 0.5559, 0.4734], ["O", 0.9849, 0.3069, 0.3362], ["Sr", 0.1148, 0.2098, 0.2918], ["O", 0.6282, 0.2555, 0.643], ["O", 0.4933, 0.6899, 0.7527], ["O", 0.4923, 0.2853, 0.8945], ["O", 0.9377, 0.6252, 0.4326], ["O", 0.7158, 0.4602, 0.7376], ["Sr", 0.2824, 0.6616, 0.7235], ["O", 0.5686, 0.2884, 0.488], ["Sr", 0.6905, 0.2244, 0.3688], ["O", 0.3004, 0.8257, 0.539], ["O", 0.1044, 0.8536, 0.2479], ["Sr", 0.0682, 0.027, 0.6965], ["O", 0.4043, 0.736, 0.4748], ["O", 0.8768, 0.0034, 0.5473], ["O", 0.271, 0.311, 0.8712], ["Be", 0.5128, 0.7092, 0.4917], ["O", 0.2769, 0.0955, 0.7366], ["O", 0.8042, 0.7804, 0.5002], ["Sr", 0.7122, 0.0118, 0.5979], ["Be", 0.8218, 0.9759, 0.6944], ["Be", 0.2682, 0.2733, 0.8126], ["O", 0.8206, 0.9575, 0.4502], ["Be", 0.8737, 0.1055, 0.8686], ["O", 0.2034, 0.692, 0.6262], ["H", 0.0045, 0.3299, 0.2105], ["H", 0.1545, 0.0817, 0.2115], ["H", 0.2757, 0.7039, 0.2333], ["H", 0.5711, 0.6375, 0.269], ["H", 0.3111, 0.5761, 0.8975], ["H", 0.0332, 0.8264, 0.8806], ["H", 0.5452, 0.3422, 0.9197], ["H", 0.259, 0.1309, 0.9132]]}, "structure_after_r2scan": {"lattice_angstrom": [[12.271, 0.0, 0.0], [-6.135, 10.627, 0.0], [0.0, 0.0, 27.014]], "sites_fractional": [["Mo", 0.0952, 0.6057, 0.0607], ["Te", 0.7614, 0.2565, 0.9924], ["Te", 0.7632, 0.2557, 0.1319], ["Mo", 0.2748, 0.9223, 0.0616], ["Te", 0.9261, 0.5887, 0.9924], ["Te", 0.9293, 0.589, 0.1306], ["Mo", 0.0948, 0.1056, 0.062], ["Te", 0.7603, 0.7574, 0.9929], ["Te", 0.7609, 0.757, 0.1328], ["Mo", 0.2794, 0.4266, 0.0623], ["Te", 0.9281, 0.0878, 0.9926], ["Te", 0.9301, 0.0914, 0.1321], ["Mo", 0.4131, 0.7427, 0.0625], ["Te", 0.0962, 0.423, 0.0002], ["Te", 0.0956, 0.4248, 0.1212], ["Mo", 0.4152, 0.2438, 0.063], ["Te", 0.0903, 0.9197, 0.0013], ["Te", 0.092, 0.9214, 0.1217], ["Mo", 0.5954, 0.6078, 0.0633], ["Te", 0.264, 0.2599, 0.9942], ["Te", 0.2622, 0.259, 0.1311], ["Mo", 0.7781, 0.9238, 0.0631], ["Te", 0.4306, 0.5927, 0.9933], ["Te", 0.4284, 0.5924, 0.1326], ["Mo", 0.596, 0.1065, 0.0623], ["Te", 0.263, 0.7579, 0.992], ["Te", 0.2593, 0.7565, 0.1307], ["Mo", 0.7772, 0.4222, 0.0626], ["Te", 0.428, 0.0911, 0.9934], ["Te", 0.4271, 0.0887, 0.1314], ["Mo", 0.9091, 0.7384, 0.0623], ["Te", 0.5966, 0.4268, 0.0036], ["Te", 0.5967, 0.4251, 0.1245], ["Mo", 0.9129, 0.2404, 0.0614], ["Te", 0.5969, 0.9247, 0.0016], ["Te", 0.5954, 0.9247, 0.1232], ["Be", 0.7809, 0.8376, 0.2589], ["Be", 0.3169, 0.2283, 0.7194], ["Sr", 0.2927, 0.546, 0.6041], ["O", 0.7528, 0.9446, 0.2498], ["Be", 0.4458, 0.3474, 0.861], ["Be", 0.8933, 0.1771, 0.348], ["Sr", 0.4203, 0.885, 0.6321], ["Be", 0.3247, 0.3726, 0.384], ["O", 0.7531, 0.1182, 0.3109], ["Be", 0.3252, 0.3603, 0.6708], ["O", 0.0719, 0.2234, 0.5753], ["O", 0.5799, 0.9518, 0.8337], ["Be", 0.6629, 0.7355, 0.7362], ["O", 0.3115, 0.0212, 0.8278], ["Be", 0.9743, 0.367, 0.2842], ["O", 0.4979, 0.8062, 0.3257], ["O", 0.0552, 0.4033, 0.6256], ["Be", 0.2974, 0.8565, 0.3547], ["O", 0.4859, 0.6335, 0.5433], ["O", 0.0095, 0.8414, 0.7353], ["Be", 0.6471, 0.4034, 0.4511], ["Sr", 0.5706, 0.9636, 0.259], ["Be", 0.2215, 0.9573, 0.286], ["O", 0.4089, 0.2687, 0.8038], ["Be", 0.9823, 0.0661, 0.5942], ["O", 0.3099, 0.9041, 0.4082], ["Be", 0.7264, 0.6856, 0.4593], ["O", 0.3457, 0.4929, 0.6929], ["O", 0.3607, 0.7791, 0.2462], ["O", 0.7182, 0.5428, 0.4705], ["Be", 0.1885, 0.0041, 0.853], ["Be", 0.1882, 0.7103, 0.5683], ["O", 0.3031, 0.3029, 0.6141], ["O", 0.395, 0.338, 0.425], ["O", 0.6087, 0.6266, 0.6894], ["O", 0.9319, 0.3985, 0.8013], ["O", 0.9011, 0.5084, 0.5139], ["Be", 0.4688, 0.2292, 0.5258], ["O", 0.3171, 0.5602, 0.8641], ["O", 0.0662, 0.8632, 0.8471], ["O", 0.8867, 0.238, 0.554], ["O", 0.1998, 0.6028, 0.5325], ["O", 0.8457, 0.1646, 0.4034], ["Be", 0.3031, 0.1232, 0.7948], ["O", 0.8516, 0.5701, 0.6017], ["O", 0.105, 0.0503, 0.6001], ["Sr", 0.9259, 0.9342, 0.8032], ["Sr", 0.7379, 0.3272, 0.5572], ["Be", 0.0371, 0.4853, 0.7639], ["Be", 0.106, 0.3599, 0.38], ["O", 0.3998, 0.9072, 0.7198], ["Sr", 0.2026, 0.8641, 0.7622], ["O", 0.0987, 0.0709, 0.2236], ["O", 0.0774, 0.6221, 0.7495], ["O", 0.194, 0.0731, 0.9048], ["O", 0.5573, 0.0879, 0.5723], ["O", 0.1407, 0.4774, 0.4106], ["O", 0.7161, 0.856, 0.6984], ["Sr", 0.9826, 0.916, 0.346], ["O", 0.4193, 0.1473, 0.3828], ["Sr", 0.3607, 0.6383, 0.3937], ["O", 0.0348, 0.1746, 0.8782], ["Be", 0.7652, 0.3603, 0.7454], ["O", 0.7303, 0.7242, 0.784], ["O", 0.3962, 0.486, 0.3516], ["Sr", 0.513, 0.9707, 0.4955], ["O", 0.1294, 0.4366, 0.7474], ["O", 0.7963, 0.9667, 0.8659], ["Be", 0.9021, 0.1155, 0.442], ["Sr", 0.9428, 0.6603, 0.2573], ["Be", 0.9595, 0.1618, 0.5299], ["Be", 0.3678, 0.7568, 0.3024], ["Sr", 0.6084, 0.9473, 0.7438], ["Sr", 0.8908, 0.8025, 0.5831], ["O", 0.8142, 0.7455, 0.4084], ["O", 0.5009, 0.4958, 0.8528], ["Be", 0.0431, 0.9286, 0.2362], ["O", 0.4337, 0.3192, 0.6862], ["Sr", 0.0404, 0.4218, 0.4881], ["Sr", 0.2463, 0.9819, 0.5712], ["O", 0.2548, 0.7216, 0.3379], ["Be", 0.4045, 0.2524, 0.6237], ["O", 0.2071, 0.0611, 0.3178], ["Be", 0.6317, 0.7545, 0.6557], ["O", 0.9475, 0.7021, 0.3413], ["Be", 0.4336, 0.0322, 0.4025], ["O", 0.6917, 0.2381, 0.7814], ["Sr", 0.612, 0.5703, 0.3654], ["Be", 0.5274, 0.1717, 0.6081], ["O", 0.7123, 0.1016, 0.6774], ["Sr", 0.1005, 0.377, 0.8424], ["O", 0.8435, 0.3504, 0.7006], ["O", 0.2933, 0.4009, 0.7925], ["O", 0.9399, 0.4683, 0.2815], ["O", 0.3377, 0.9647, 0.3145], ["O", 0.6829, 0.7225, 0.2918], ["Be", 0.8991, 0.688, 0.3934], ["Sr", 0.5308, 0.1225, 0.8486], ["O", 0.6205, 0.3761, 0.3956], ["O", 0.4814, 0.7271, 0.6564], ["O", 0.3322, 0.1409, 0.5122], ["Be", 0.8974, 0.871, 0.4485], ["Be", 0.4785, 0.6257, 0.6971], ["Sr", 0.5789, 0.7333, 0.8419], ["Sr", 0.1342, 0.8081, 0.4649], ["Be", 0.2408, 0.4022, 0.739], ["O", 0.5613, 0.0455, 0.4116], ["Be", 0.8132, 0.2686, 0.8115], ["Be", 0.7928, 0.9109, 0.5046], ["O", 0.1732, 0.1216, 0.8168], ["Sr", 0.663, 0.4733, 0.6538], ["Sr", 0.495, 0.1462, 0.7149], ["Be", 0.0029, 0.2997, 0.5894], ["Be", 0.7377, 0.2357, 0.6721], ["Be", 0.7129, 0.0214, 0.8503], ["O", 0.0125, 0.3008, 0.244], ["Sr", 0.0053, 0.5557, 0.6595], ["Sr", 0.0405, 0.5633, 0.3579], ["Sr", 0.4927, 0.4633, 0.5046], ["Sr", 0.1826, 0.1533, 0.4526], ["Be", 0.3594, 0.46, 0.8482], ["Be", 0.8209, 0.0506, 0.2866], ["O", 0.042, 0.9294, 0.4378], ["Sr", 0.542, 0.482, 0.7656], ["O", 0.5835, 0.661, 0.4506], ["O", 0.9067, 0.8432, 0.2506], ["Be", 0.1609, 0.1726, 0.8747], ["O", 0.0109, 0.2022, 0.4768], ["Be", 0.9424, 0.604, 0.5577], ["Be", 0.3239, 0.0724, 0.3426], ["Be", 0.177, 0.1995, 0.5943], ["O", 0.2139, 0.2677, 0.7101], ["Sr", 0.888, 0.6489, 0.7771], ["O", 0.5107, 0.3001, 0.5792], ["Be", 0.3164, 0.7183, 0.5117], ["O", 0.9093, 0.0536, 0.7396], ["Sr", 0.673, 0.9356, 0.3843], ["Be", 0.4747, 0.2821, 0.4046], ["Be", 0.6059, 0.7509, 0.5608], ["O", 0.1787, 0.286, 0.381], ["O", 0.8132, 0.1716, 0.8504], ["O", 0.6929, 0.7801, 0.6039], ["O", 0.9099, 0.041, 0.6442], ["O", 0.0661, 0.7346, 0.5566], ["O", 0.6423, 0.8595, 0.5198], ["O", 0.3898, 0.1121, 0.633], ["Sr", 0.974, 0.2511, 0.6995], ["O", 0.9252, 0.0735, 0.3247], ["Be", 0.8563, 0.5628, 0.473], ["O", 0.0021, 0.3235, 0.3369], ["Sr", 0.1356, 0.2267, 0.2929], ["O", 0.6427, 0.2602, 0.6443], ["O", 0.5085, 0.6952, 0.7536], ["O", 0.5103, 0.2878, 0.8929], ["O", 0.9471, 0.6255, 0.4304], ["O", 0.7247, 0.4602, 0.7403], ["Sr", 0.2989, 0.6675, 0.7255], ["O", 0.5814, 0.2979, 0.4886], ["Sr", 0.7012, 0.2338, 0.371], ["O", 0.3139, 0.8327, 0.5386], ["O", 0.1314, 0.8742, 0.2475], ["Sr", 0.0816, 0.0314, 0.6944], ["O", 0.4165, 0.7432, 0.473], ["O", 0.892, 0.0139, 0.5459], ["O", 0.2898, 0.3126, 0.8728], ["Be", 0.5264, 0.7192, 0.4902], ["O", 0.2859, 0.0977, 0.7367], ["O", 0.819, 0.7912, 0.4992], ["Sr", 0.7284, 0.0227, 0.5966], ["Be", 0.8363, 0.9832, 0.6936], ["Be", 0.2807, 0.2748, 0.8139], ["O", 0.8373, 0.9683, 0.4481], ["Be", 0.8957, 0.1092, 0.8707], ["O", 0.2185, 0.6999, 0.6261], ["H", 0.0096, 0.3241, 0.2103], ["H", 0.184, 0.1011, 0.213], ["H", 0.2857, 0.7838, 0.2398], ["H", 0.6035, 0.7219, 0.2914], ["H", 0.3272, 0.5804, 0.8989], ["H", 0.0488, 0.8272, 0.8798], ["H", 0.5692, 0.3497, 0.9157], ["H", 0.2819, 0.1238, 0.9134]]}, "definitions": "The barrier for holes is the channel's valence edge less the insulator's, and that for electrons is the insulator's conduction edge less the channel's. By our own rule, the glass's valence edge passes over one filled level for every 20 anions, which in oxides usually puts it 0.2 to 0.7 eV under the highest, and with nitrogen can put it further. Its conduction edge passes over up to as many empty levels that are spread over fewer than ten atoms.", "run_times": ["r²SCAN and HSE06 on the channel in our DFT code, 2 runs (3 to 12 atoms): 17 to 235 s each on 16 vCPUs (AMD EPYC, Intel Xeon).", "melt, quench and vibrations of the glass with PET-MAD, 6 runs (126 atoms): 2,627 to 2,854 s each on 4 vCPUs (AMD EPYC).", "r²SCAN relaxation of the glass in our DFT code, 6 runs (126 atoms): 88 to 241 s each on 16 vCPUs (AMD EPYC).", "levels of the glass in our DFT code, once with HSE06 and twice with dielectric-dependent PBE0, 6 runs (126 atoms): 231 to 379 s each on 16 vCPUs (AMD EPYC).", "melt and quench of the film with PET-MAD, 16 runs (182 atoms): 2,975 to 3,681 s each on 4 vCPUs (AMD EPYC).", "relaxation of the sheet on the film with PET-MAD and D3, 16 runs (218 atoms): 754 to 1,053 s each on 4 vCPUs (AMD EPYC).", "r²SCAN+rVV10 relaxation of the stack in our DFT code, 16 runs (218 atoms): 121 to 629 s each on 16 vCPUs (AMD EPYC, Intel Xeon)."]}